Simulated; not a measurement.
{"stack_from_the_bottom_up": "Ir(111) | 7 atomic planes of N-terminated WC-type TaN(0001) | Ir(111)", "subject": "The electrical resistance and the adhesion of a thin crystalline layer between two conductors, as at the floor of a via in a chip's wiring.", "series": ["Conductors on both sides of 7 atomic planes of N-terminated WC-type TaN(0001) (what changes is the conductor, and with it the match of the lattices)", "Liners between two crystals of Ir(111) (what changes is the liner, which is one sheet, a film of about 1 nm, or a few such films)"], "method": {"structure": "Plane-wave PAW r²SCAN in our DFT code, at 0 K, with a smooth cutoff centred on 570 eV and no spin–orbit coupling. The slab has 245 atoms and 101 Å², with vacuum beyond it and a dipole correction. Its crystals share one plane lattice, at which each bulk was relaxed along the normal. Each lead's outer planes keep that bulk's spacing, and the upper ones move as one block. The rest was relaxed with 8 k-points in the plane and 0.2 eV of Gaussian smearing, without spin.", "search": "The learned potentials PET-MAD-XS and PET-MAD proposed forms, in 675 relaxations and short anneals. Those varied each crystal's translation and twin, and the number of each lead's atoms at its face (by whole formula units), which come from or go to its bulk. 2 of 2 independent searches ended within 0.01 J/m² of PET-MAD's lowest. r²SCAN relaxed 8 forms, and the lowest that kept both leads' crystals whole is given, whose start PET-MAD had put 0.02 J/m² over its own. The faces, their terminations and orientation, and the repeat were chosen, and not searched. The interfaces were kept sharp, so mixing and reaction weren't tried.", "resistance": "Landauer transmission at zero bias between two semi-infinite perfect crystals, from plane-wave PAW DFT in our DFT code, in r²SCAN, PBEsol and LAK (the meta-GGA of Lebeda, Aschebrock and Kümmel), all on one structure. The junction's potential comes from a slab of 405 atoms, with about 15 Å or more of each crystal, k-points that span 38 Å or more, a Gaussian smearing of 0.1 eV and no search for lower electronic states. Each crystal's potential comes from a bulk run of its own. The plane waves fade out smoothly around 570 eV in r²SCAN, 480 eV in PBEsol and 570 eV in LAK. The conductance per area, G, is averaged over the electrons' energies at 300 K, with the atoms at rest, and is summed over 52 inequivalent k-points in r²SCAN, on a fixed mesh of 10×10. With G₁ and G₂ the perfect crystals' ballistic conductances, the specific resistance is 1/G − (1/G₁ + 1/G₂)/2, a formula that takes the arriving electrons' directions to be randomised. 1 fΩ m² is 10⁻¹⁵ Ω m².", "adhesion": "The work of adhesion parts two materials. A bare lead is left with a perfect, pure face, for which any atoms come from or go to its bulk, and a film stays on its other side. The stack has the same layers from both ends, so only its upper side was parted. Each half keeps the stack's plane lattice, and was shaken and relaxed by r²SCAN, with no search for reconstructions. The energies are single points with 16 k-points and 0.15 eV of smearing, extrapolated to none, each with a search for lower electronic states, which tries other magnetic orders in r²SCAN only. PBEsol and RPBE use r²SCAN's structures, scaled evenly to their own mean volume of the two leads."}, "checks_and_errors": {"resistance": "This method missed its lab check. On sharp joins of 27 pairs of elemental metals, the main method differed from the resistances measured in cold, mostly sputtered multilayers by a factor of 1.8 on average, with 16 too high, and several off by over threefold. A magnet counted by a quarter of the sum of its two spins' resistances. Without the 4 pairs that mix most in those samples the mean factor was 1.6. Where two pairs' measurements differ by over 75%, it ordered them rightly 83% of the time. Through a layer of h-BN it was many orders of magnitude under the one measurement, whose transferred sheet may not have been in clean contact. We found no usable measurement for a conducting liner, a residue or a compound's join. As a second code, SIESTA with TBtrans repeated 88 of our smaller junctions in PBEsol, on the same structures and by the same formula. Of those, 53 had a liner or residue, and 81 were drawn at random. It gave no result on 2 more. It hadn't finished 2 more. Our DFT code's whole resistance differed from SIESTA's by a median 1.9%, and by at most 17%.", "adhesion": "Works of adhesion missed our lab check, on 12 similar pairs, nearly all with Cu. Clean cells at 0 K differed from the measurements, most of which were made hot, by 99% of their size on average (10 too high).", "our_tests_of_these_stacks": "In 12 stacks, longer leads with refined k-points moved the resistance by under 4%, but by 9% through graphene. In eight, denser k-points moved the work by under 1%. Relaxing 4 Å more of each lead moved the work by up to 3%, and the resistance by up to 4% in six joins and by 5, 9 and 21% through three crystalline films. In 11 such stacks drawn at random, a search of twice the effort from another seed found a form over 0.01 J/m² lower once, by 0.08 J/m². The match matters more: Mo(001) | TiN(001) | Mo(001) had about three times the resistance and twice the adhesion with Mo[100] along TiN[110], atom for atom, as with their cube axes aligned, at 8:9 cells.", "limits": "The film has no vacancies or grain boundaries, and its atoms are at rest, so it lacks a real film's own resistivity, and its resistance needn't rise with its thickness. A real liner is often amorphous, off its formula or oxidised. A small repeat has no widely spaced misfit dislocations, and fixes the crystals' orientation and strain."}, "layers_in_r²SCAN": {"lower Ir": {"crystal": "fcc", "surface_cells": 16, "principal_strains_in_the_plane_percent": [-0.9, -0.9], "strain_along_the_normal_percent": 0.5}, "TaN": {"crystal": "WC type", "surface_cells": 13, "principal_strains_in_the_plane_percent": [1.8, 1.8], "height_from_its_lowest_atom_to_its_highest_A": 8.3, "mean_and_largest_distance_of_an_atom_from_its_crystal's_site_A": [0.1, 0.34], "least_angle_between_its_closest_rows_of_metal_atoms_and_those_of_the_crystal_below_deg": 14}, "upper Ir": {"crystal": "fcc", "surface_cells": 16, "principal_strains_in_the_plane_percent": [-0.9, -0.9], "strain_along_the_normal_percent": 0.5, "least_angle_between_its_closest_rows_of_metal_atoms_and_those_of_the_crystal_below_deg": 14, "orientation": "the lower lead's, turned by 180° about the normal"}, "atoms_added_to_the_lower_and_the_upper_lead's_perfect_face": [-3, -3]}, "resistance": {"by_method": {"r²SCAN": {"specific_resistance_fOhm_m2": 12.4, "conductance_per_fOhm_m2": 0.07738, "perfect_crystal's_ballistic_conductance_per_fOhm_m2": 1.9, "percent_of_channels_reflected": 95.9, "change_in_the_resistance_on_every_other_k_point_percent": 3.7}, "PBEsol": {"specific_resistance_fOhm_m2": 10.8, "conductance_per_fOhm_m2": 0.0882, "perfect_crystal's_ballistic_conductance_per_fOhm_m2": 1.92, "percent_of_channels_reflected": 95.4, "change_in_the_resistance_on_every_other_k_point_percent": 2.1}, "LAK": {"specific_resistance_fOhm_m2": 13.3, "conductance_per_fOhm_m2": 0.07243, "perfect_crystal's_ballistic_conductance_per_fOhm_m2": 1.87, "percent_of_channels_reflected": 96.1, "change_in_the_resistance_on_every_other_k_point_percent": 4.1}, "PBEsol+SOC": {"no_result": "It ran out of memory."}}, "range_across_methods_as_percent_of_their_mean": 20.2, "what_it_adds_to_a_via_of_10_by_10_nm_in_r²SCAN_ohm": 124}, "adhesion": {"TaN | upper Ir": {"work_of_adhesion_J_m2": {"r²SCAN": 2.23, "PBEsol": 2.42, "RPBE": 1.42}, "work_functions_of_the_parted_faces_in_r²SCAN_eV": {"lower half": 6.32, "upper half": 5.58}}}, "other_low_forms": [{"r²SCAN_energy_over_the_given_form_J_m2": 0.005, "atoms_added_to_the_lower_and_the_upper_lead's_perfect_face": [-2, -3], "r²SCAN_specific_resistance_fOhm_m2": 12.1}], "with_copper_for_comparison": {"Cu(111) | 7 atomic planes of N-terminated WC-type TaN(0001) | Cu(111)": {"specific_resistance_fOhm_m2": {"r²SCAN": 5.81, "PBEsol": 4.98, "LAK": 7.13}, "work_of_adhesion_J_m2": {"r²SCAN": 2.37, "PBEsol": 2.5, "RPBE": 1.2}}}, "bonds_and_charges_in_r²SCAN": {"lower Ir | TaN": {"spacing_of_the_two_first_layers_A": 1.84, "their_ranges_of_heights_A": [0.12, 0.18], "pairs_of_the_two_materials": {"Ir-N": {"shortest_A": 1.97, "within_2.54_A": {"per_nm2": 12.9, "mean_A": 1.99}}, "Ir-Ta": {"shortest_A": 3.03, "within_3.43_A": {"per_nm2": 10.9, "mean_A": 3.19}}}, "atoms_at_the_interface": {"lower Ir": {"Ir": {"atoms": 13, "mean_bader_charge_e": 0.28}}, "TaN": {"N": {"atoms": 13, "mean_bader_charge_e": -1.4}}}}, "TaN | upper Ir": {"spacing_of_the_two_first_layers_A": 1.84, "their_ranges_of_heights_A": [0.18, 0.14], "pairs_of_the_two_materials": {"N-Ir": {"shortest_A": 1.97, "within_2.54_A": {"per_nm2": 12.9, "mean_A": 1.98}}, "Ta-Ir": {"shortest_A": 2.99, "within_3.43_A": {"per_nm2": 11.9, "mean_A": 3.2}}}, "atoms_at_the_interface": {"TaN": {"N": {"atoms": 13, "mean_bader_charge_e": -1.4}}, "upper Ir": {"Ir": {"atoms": 13, "mean_bader_charge_e": 0.28}}}}, "the leads' deeper relaxed planes": {"lower Ir": {"Ir": {"atoms": 32, "mean_bader_charge_e": 0.0}}, "upper Ir": {"Ir": {"atoms": 32, "mean_bader_charge_e": 0.0}}}, "net_bader_charge_e_per_nm2": {"lower Ir": 3.7, "TaN": -7.3, "upper Ir": 3.6}}, "structure": {"about": "The relaxed slab. Its first 32 atoms and its next 32 are perfect crystal, which the lower and the upper lead continue.", "cell_A": [[10.7794, 0.0, 0.0], [-5.3897, 9.3352, 0.0], [0.0, 0.0, 43.0]], "atoms_A": [["Ir", 5.39, 3.112, 8.73], ["Ir", 4.042, 5.446, 8.73], ["Ir", 2.695, 7.779, 8.73], ["Ir", 6.737, 0.778, 8.73], ["Ir", 8.085, 3.112, 8.73], ["Ir", 6.737, 5.446, 8.73], ["Ir", 5.39, 7.779, 8.73], ["Ir", 9.432, 0.778, 8.73], ["Ir", 0.0, 3.112, 8.73], ["Ir", -1.347, 5.446, 8.73], ["Ir", -2.695, 7.779, 8.73], ["Ir", 1.347, 0.778, 8.73], ["Ir", 2.695, 3.112, 8.73], ["Ir", 1.347, 5.446, 8.73], ["Ir", 0.0, 7.779, 8.73], ["Ir", 4.042, 0.778, 8.73], ["Ir", 4.042, 3.89, 6.5], ["Ir", 2.695, 6.223, 6.5], ["Ir", 1.347, 8.557, 6.5], ["Ir", 5.39, 1.556, 6.5], ["Ir", 6.737, 3.89, 6.5], ["Ir", 5.39, 6.223, 6.5], ["Ir", 4.042, 8.557, 6.5], ["Ir", 8.085, 1.556, 6.5], ["Ir", -1.347, 3.89, 6.5], ["Ir", -2.695, 6.223, 6.5], ["Ir", -4.042, 8.557, 6.5], ["Ir", 0.0, 1.556, 6.5], ["Ir", 1.347, 3.89, 6.5], ["Ir", 0.0, 6.223, 6.5], ["Ir", -1.347, 8.557, 6.5], ["Ir", 2.695, 1.556, 6.5], ["Ir", 0.08, 2.968, 33.77], ["Ir", 1.428, 0.635, 33.77], ["Ir", -2.615, 7.636, 33.77], ["Ir", -1.267, 5.302, 33.77], ["Ir", 8.165, 2.968, 33.77], ["Ir", 9.512, 0.635, 33.77], ["Ir", 5.47, 7.636, 33.77], ["Ir", 6.817, 5.302, 33.77], ["Ir", 5.47, 2.968, 33.77], ["Ir", 6.817, 0.635, 33.77], ["Ir", 2.775, 7.636, 33.77], ["Ir", 4.122, 5.302, 33.77], ["Ir", 2.775, 2.968, 33.77], ["Ir", 4.122, 0.635, 33.77], ["Ir", 0.08, 7.636, 33.77], ["Ir", 1.428, 5.302, 33.77], ["Ir", -1.267, 3.746, 36.0], ["Ir", 0.08, 1.413, 36.0], ["Ir", -3.962, 8.414, 36.0], ["Ir", -2.615, 6.08, 36.0], ["Ir", 6.817, 3.746, 36.0], ["Ir", 8.165, 1.413, 36.0], ["Ir", 4.122, 8.414, 36.0], ["Ir", 5.47, 6.08, 36.0], ["Ir", 4.122, 3.746, 36.0], ["Ir", 5.47, 1.413, 36.0], ["Ir", 1.428, 8.414, 36.0], ["Ir", 2.775, 6.08, 36.0], ["Ir", 1.428, 3.746, 36.0], ["Ir", 2.775, 1.413, 36.0], ["Ir", -1.267, 8.414, 36.0], ["Ir", 0.08, 6.08, 36.0], ["Ir", 9.298, 0.417, 15.373], ["Ir", 8.153, 2.922, 15.391], ["Ir", 6.999, 5.369, 15.372], ["Ir", 1.221, 0.961, 15.354], ["Ir", -0.017, 3.433, 15.391], ["Ir", -2.863, 7.9, 15.386], ["Ir", 3.966, 0.802, 15.308], ["Ir", 2.738, 3.209, 15.324], ["Ir", 1.532, 5.616, 15.414], ["Ir", -0.16, 7.682, 15.359], ["Ir", 6.66, 0.643, 15.295], ["Ir", 5.454, 3.061, 15.308], ["Ir", 4.265, 5.428, 15.332], ["Ir", 8.063, 1.498, 13.176], ["Ir", 6.779, 3.893, 13.168], ["Ir", 5.427, 6.248, 13.188], ["Ir", 4.046, 8.533, 13.164], ["Ir", -0.066, 1.577, 13.21], ["Ir", -1.356, 3.916, 13.188], ["Ir", -2.68, 6.255, 13.19], ["Ir", -4.079, 8.589, 13.204], ["Ir", 2.655, 1.588, 13.162], ["Ir", 1.337, 3.93, 13.179], ["Ir", 0.009, 6.216, 13.193], ["Ir", -1.37, 8.549, 13.176], ["Ir", 5.374, 1.536, 13.143], ["Ir", 4.073, 3.892, 13.144], ["Ir", 2.756, 6.25, 13.215], ["Ir", 1.336, 8.509, 13.167], ["Ir", 6.735, 2.331, 10.928], ["Ir", 5.391, 4.666, 10.936], ["Ir", 4.044, 7.003, 10.938], ["Ir", 8.086, -0.004, 10.933], ["Ir", -1.352, 2.335, 10.948], ["Ir", -2.692, 4.673, 10.948], ["Ir", -4.046, 7.004, 10.951], ["Ir", 10.77, -0.007, 10.948], ["Ir", 1.337, 2.331, 10.944], ["Ir", -0.002, 4.671, 10.948], ["Ir", -1.347, 7.001, 10.949], ["Ir", 2.686, -0.002, 10.941], ["Ir", 4.033, 2.327, 10.922], ["Ir", 2.698, 4.669, 10.938], ["Ir", 1.355, 7.0, 10.951], ["Ir", 5.39, -0.004, 10.927], ["N", 3.727, 0.81, 17.274], ["N", 0.871, 1.468, 17.237], ["N", 8.639, 2.274, 17.208], ["N", 5.682, 2.948, 17.274], ["N", 2.847, 3.603, 17.269], ["N", -0.085, 4.37, 17.155], ["N", -2.96, 5.136, 17.164], ["N", 4.835, 5.825, 17.177], ["N", 2.0, 6.505, 17.139], ["N", -0.867, 7.229, 17.156], ["N", -3.748, 7.973, 17.164], ["N", 4.088, 8.727, 17.099], ["N", 6.583, 0.157, 17.221], ["Ta", -2.113, 8.433, 18.349], ["Ta", -5.04, 9.151, 18.33], ["Ta", 8.266, 0.573, 18.344], ["Ta", 5.353, 1.276, 18.412], ["Ta", 2.433, 1.981, 18.418], ["Ta", -0.451, 2.708, 18.36], ["Ta", 7.405, 3.465, 18.352], ["Ta", 4.494, 4.18, 18.391], ["Ta", 1.587, 4.867, 18.352], ["Ta", -1.297, 5.578, 18.348], ["Ta", 6.552, 6.305, 18.326], ["Ta", 3.65, 7.059, 18.31], ["Ta", 0.785, 7.743, 18.32], ["N", 3.681, 0.787, 19.866], ["N", 0.777, 1.515, 19.861], ["N", 8.671, 2.244, 19.84], ["N", 5.754, 2.97, 19.859], ["N", 2.837, 3.686, 19.868], ["N", -0.052, 4.391, 19.837], ["N", 7.815, 5.11, 19.831], ["N", 4.911, 5.843, 19.839], ["N", 2.013, 6.558, 19.826], ["N", -0.877, 7.26, 19.829], ["N", -3.792, 7.969, 19.828], ["N", 4.099, 8.706, 19.828], ["N", 6.598, 0.083, 19.847], ["Ta", -2.126, 8.45, 21.24], ["Ta", -5.027, 9.178, 21.252], ["Ta", 8.252, 0.564, 21.247], ["Ta", 5.345, 1.277, 21.245], ["Ta", 2.432, 1.994, 21.263], ["Ta", -0.464, 2.717, 21.252], ["Ta", 7.413, 3.44, 21.239], ["Ta", 4.501, 4.166, 21.252], ["Ta", 1.601, 4.879, 21.255], ["Ta", -1.297, 5.589, 21.237], ["Ta", 6.576, 6.309, 21.242], ["Ta", 3.675, 7.032, 21.248], ["Ta", 0.781, 7.742, 21.242], ["N", 3.677, 0.785, 22.635], ["N", 0.786, 1.508, 22.658], ["N", 8.663, 2.241, 22.647], ["N", 5.752, 2.967, 22.629], ["N", 2.836, 3.68, 22.656], ["N", -0.057, 4.402, 22.663], ["N", -2.96, 5.109, 22.642], ["N", 4.913, 5.846, 22.659], ["N", 2.016, 6.555, 22.67], ["N", -0.877, 7.257, 22.647], ["N", -3.79, 7.973, 22.655], ["N", 4.105, 8.711, 22.674], ["N", 6.601, 0.077, 22.642], ["Ta", -2.125, 8.446, 24.115], ["Ta", -5.015, 9.173, 24.188], ["Ta", 8.281, 0.582, 24.157], ["Ta", 5.361, 1.275, 24.07], ["Ta", 2.424, 1.962, 24.137], ["Ta", -0.462, 2.726, 24.129], ["Ta", 7.403, 3.442, 24.11], ["Ta", 4.488, 4.17, 24.116], ["Ta", 1.577, 4.857, 24.168], ["Ta", -1.317, 5.593, 24.134], ["Ta", 6.545, 6.318, 24.152], ["Ta", 3.662, 7.059, 24.178], ["Ta", 0.809, 7.743, 24.165], ["N", 3.759, 0.789, 25.23], ["N", 0.769, 1.557, 25.324], ["N", 8.668, 2.293, 25.295], ["N", 5.691, 2.934, 25.216], ["N", 2.848, 3.617, 25.262], ["N", -0.143, 4.388, 25.352], ["N", 7.748, 5.098, 25.266], ["N", 4.842, 5.821, 25.328], ["N", 2.023, 6.494, 25.351], ["N", -0.853, 7.292, 25.277], ["N", -3.747, 7.959, 25.331], ["N", 4.093, 8.714, 25.397], ["N", 6.589, 0.151, 25.262], ["Ir", 9.376, 0.347, 27.142], ["Ir", 8.211, 2.812, 27.16], ["Ir", 7.087, 5.268, 27.125], ["Ir", 1.275, 0.878, 27.1], ["Ir", -0.963, 5.004, 27.059], ["Ir", -2.864, 7.838, 27.113], ["Ir", 4.034, 0.694, 27.192], ["Ir", 2.788, 3.116, 27.178], ["Ir", 1.623, 5.575, 27.067], ["Ir", -0.149, 7.577, 27.107], ["Ir", 6.723, 0.511, 27.203], ["Ir", 5.53, 2.954, 27.191], ["Ir", 4.333, 5.306, 27.162], ["Ir", 8.145, 1.356, 29.329], ["Ir", 6.855, 3.753, 29.339], ["Ir", 5.516, 6.101, 29.306], ["Ir", 4.122, 8.393, 29.329], ["Ir", 0.022, 1.42, 29.297], ["Ir", -1.248, 3.718, 29.31], ["Ir", -2.582, 6.113, 29.316], ["Ir", -4.003, 8.44, 29.314], ["Ir", 2.716, 1.458, 29.326], ["Ir", 1.426, 3.771, 29.332], ["Ir", 0.109, 6.056, 29.298], ["Ir", -1.306, 8.43, 29.328], ["Ir", 5.451, 1.403, 29.354], ["Ir", 4.144, 3.753, 29.351], ["Ir", 2.841, 6.112, 29.284], ["Ir", 1.404, 8.372, 29.339], ["Ir", 6.813, 2.193, 31.572], ["Ir", 5.469, 4.525, 31.568], ["Ir", 4.127, 6.864, 31.558], ["Ir", 2.771, 9.187, 31.564], ["Ir", -1.266, 2.184, 31.56], ["Ir", -2.61, 4.527, 31.549], ["Ir", -3.965, 6.861, 31.552], ["Ir", 5.459, 9.188, 31.555], ["Ir", 1.42, 2.19, 31.556], ["Ir", 0.081, 4.52, 31.549], ["Ir", -1.265, 6.857, 31.548], ["Ir", -2.626, 9.19, 31.559], ["Ir", 4.113, 2.185, 31.58], ["Ir", 2.78, 4.531, 31.563], ["Ir", 1.433, 6.852, 31.544], ["Ir", 0.075, 9.188, 31.571]]}, "run_times": ["r²SCAN relaxation of a bulk crystal, in our DFT code (1 atoms): 6 s on 8 vCPUs (AMD EPYC).", "r²SCAN relaxation of a bulk crystal, in our DFT code (2 atoms): 9 s on 16 vCPUs (AMD EPYC).", "r²SCAN relaxation of the bulk crystals on their common plane lattice, in our DFT code (1 atoms): 35 s on 16 vCPUs (AMD EPYC).", "search for the stack's forms with the learned potentials PET-MAD-XS and PET-MAD, 2 runs (245 to 247 atoms): 2,214 to 4,070 s each on 16 vCPUs (AMD EPYC).", "r²SCAN relaxation of the stack, in our DFT code, 8 runs (245 to 251 atoms): 39 to 128 s each on one H200.", "r²SCAN single point of a strained bulk crystal, in our DFT code (1 atoms): 30 s on 16 vCPUs (AMD EPYC).", "r²SCAN single point, in our DFT code, 4 runs (80 to 246 atoms): 171 to 816 s each on one H200.", "r²SCAN relaxation of one of the parted halves, in our DFT code, 2 runs (80 to 168 atoms): 12 to 29 s each on one H200.", "PBEsol relaxation of a bulk crystal, in our DFT code (1 atoms): 5 s on 8 vCPUs (AMD EPYC).", "PBEsol single point, in our DFT code, 3 runs (80 to 245 atoms): 30 to 110 s each on one H200.", "RPBE relaxation of a bulk crystal, in our DFT code (1 atoms): 5 s on 8 vCPUs (AMD EPYC).", "RPBE single point, in our DFT code, 3 runs (80 to 245 atoms): 45 to 118 s each on one H200.", "PBEsol single point of a strained bulk crystal, in our DFT code (1 atoms): 20 s on 16 vCPUs (AMD EPYC).", "RPBE single point of a strained bulk crystal, in our DFT code (1 atoms): 19 s on 16 vCPUs (AMD EPYC).", "r²SCAN transmission in our DFT code, 2 runs (405 to 406 atoms): 295 to 299 s each on one H200.", "PBEsol transmission in our DFT code (405 atoms): 246 s on one H200.", "LAK transmission in our DFT code (405 atoms): 293 s on one H200.", "transmission in our DFT code, with no result as it ran out of memory: 119 s on one H200.", "PBEsol+SOC transmission in our DFT code, in which at least one calculation stopped for want of memory, 2 runs: 7 s each on 32 vCPUs (AMD EPYC, Intel Xeon)."]}